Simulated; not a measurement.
{"step": "Al(CH3CH(CH2)CH3)3I* → Al(CH3CH(CH2)CH3)2I* + CH3CH(CH2)CH3*", "abbreviations": {"CH3CH(CH2)CH3": "isobutyl, C4H9"}, "face": "η₂-CuAl(001)", "about": "Part of a network of reactions for the thermal atomic layer deposition of CuAl on itself. The slab was cut from the crystal at rev-vdW-DF2's lattice (a = 12.064, b = 4.085, c = 6.914 Å), and is 11.3 Å thick, with its lowest 70% of atoms held and Al and Cu outermost. That cell is monoclinic, with β = 124.9°. In rev-vdW-DF2 it had the lowest surface energy of 43 endings of 6 low-index faces that aren't polar, each in its smallest cell, at chemical potentials midway between those of the film's equilibria with its two neighbouring solids. In rev-vdW-DF2's tests of this slab with Cl, CO and an adatom, a finer k-mesh than the energies' moved an energy of adsorption by up to 0.02 eV (1.6%), a wider cell (where the site was the same) by 0.01 eV (1.1%), and more held layers by 0.05 eV (3.6%), where the percentages are of those energies' mean size. The film is taken to be this form of the crystal, though it may grow in another, or be amorphous.", "method": "Plane-wave PAW DFT in our DFT code. rev-vdW-DF2 made the structures and vibrations, from starts that learned potentials proposed, and r²SCAN+rVV10, optB88-vdW and RPBE are single points on those structures. optB88-vdW is close kin to rev-vdW-DF2, so their agreement shows little, and RPBE has no dispersion, so it binds large fragments too weakly. A star marks what is adsorbed. Each fragment is alone in its cell on a clean face, where a film that grows is crowded and rough. Energies are electronic, with no zero-point energy unless they say so. The slab is Al72Cu66, with its lowest 96 atoms held, in a cell of 1.48 nm² by 32.5 Å, with a dipole correction. Its k-mesh is 2×2 shifted for structures and 3×3 shifted for energies, which are extrapolated from a Gaussian smearing of 0.2 eV. Each energy had a search for lower electronic states. rev-vdW-DF2's also tested for a magnet, and the other methods have spin only where it found one. Wavenumbers are with the slab held still, so by the reduced mass the stretch of a bond to one of its atoms is too low, by up to about half where that atom is much the lighter. Reactants and products are each at their lowest found, and apart, from runs that aren't among those timed here. Atoms count as bonded within 1.22 times the sum of their covalent radii plus 0.1 Å, and hollows of different stacking aren't told apart.", "search": "The learned potential PET-MAD began 36 scans and 80 guesses with the bonds half made, and refined the lowest. Another learned potential climbed from 32 copies of the lowest tops. DFT tried 4 of the lowest paths, and a lower one may exist. Moves between sites and conformers are taken to be faster than the step. One calculator jumped between all these structures, which is the likely cause of any warning on its trajectory's energy.", "known_errors": ["Against 15 barriers of small molecules on Ru, Rh, Ir and NiAl, derived from measurements (three are those of functionals that match molecular beams, one of them RPBE), the mean absolute error was 0.41 eV (46% of the mean size) in rev-vdW-DF2, 0.50 (55%) in r²SCAN+rVV10, 0.35 (39%) in optB88-vdW and 0.16 (18%) in RPBE. On average rev-vdW-DF2 put the 7 from the gas 0.56 eV (77%) too low, the 5 splittings on the surface 0.29 eV (31%) too low and the 3 recombinations 0.28 eV (22%) too high. In rev-vdW-DF2, 29 differences between them of over 0.2 eV (0.87 on average) were 58% off, and 86% had the right sign. So rev-vdW-DF2 missed our pass mark (0.2 eV and 25%, with differences under 50% off and 85% right in sign). RPBE met it. Trends between faces are barely tested. No measured case had a halogen, a precursor or a large ligand, or was on Mo or a silicide.", "In all 26 whole reactions that were checked against tabulated enthalpies (of metal halides, carbonyls and RuO₄), all four methods put the way from the gaseous precursor to the film too far uphill, by a mean 1.6 to 1.9 eV a molecule (47% to 57% of the mean size). Their spread doesn't show this error, and how it's shared among the steps is unknown.", "A random 162 steps were searched again on PET-MAD alone, about three times as hard and from another seed. In rev-vdW-DF2 its top was over 0.1 eV lower (about 14% of a typical barrier) in 24, and that much higher in 11. Only 10 of the lower ones were converged saddles that lead to the products, and those were at most 0.5 eV lower.", "As a test of the program alone, VASP made r²SCAN+rVV10 single points on the same structures for 1099 steps of smaller fragments without spin. Its barriers differed from our DFT code's by a mean 0.004 eV (0.6% of their mean size), and by at most 0.03."], "outcome": "In DFT a rough band between a minimum of the reactants and one of the products showed no saddle above both, so the top is the highest minimum on it.", "top_above_the_reactants_eV": {"r²SCAN+rVV10": 0.63, "optB88-vdW": 0.51, "RPBE": 0.24}, "reaction_energy_eV": {"rev-vdW-DF2": -0.86, "r²SCAN+rVV10": -0.9, "optB88-vdW": -0.81, "RPBE": -0.6, "range": "0.30 eV, 38% of their mean size (0.09 eV without RPBE)", "signs": "agree"}, "rates": {"about": "By transition-state theory, at kT/h over the highest in free energy of the top and the two sides, with no tunnelling, diffusion or count of equivalent paths. Where two fragments meet, a constant is per site, and is to be multiplied by both coverages. The adsorbate's atoms vibrate harmonically on a rigid slab, with imaginary modes and those under 50 cm⁻¹ raised to that, which understates the entropy of what is loosely bound.", "°C": [200, 300, 400], "forward": {"rev-vdW-DF2_zero_point_change_to_the_top_eV": 0.01, "rev-vdW-DF2_prefactor_over_the_top_at_300_°C_per_s": "8.7e+13", "log10_rate_constant_per_s": {"rev-vdW-DF2": [8.1, 9.2, 10.0], "r²SCAN+rVV10": [7.0, 8.3, 9.2], "optB88-vdW": [8.3, 9.4, 10.1], "RPBE": [11.1, 11.7, 12.1], "range": [4.1, 3.4, 2.9], "range_without_RPBE": [1.3, 1.1, 0.9]}}, "backward": {"rev-vdW-DF2_zero_point_change_to_the_top_eV": 0.03, "rev-vdW-DF2_prefactor_over_the_top_at_300_°C_per_s": "1.2e+14", "log10_rate_constant_per_s": {"rev-vdW-DF2": [-1.1, 1.6, 3.5], "r²SCAN+rVV10": [-2.6, 0.4, 2.5], "optB88-vdW": [-0.3, 2.3, 4.1], "RPBE": [4.7, 6.4, 7.6], "range": [7.3, 6.0, 5.1], "range_without_RPBE": [2.3, 1.9, 1.6]}}}, "in_rev-vdW-DF2": {"apart": {"Al(CH3CH(CH2)CH3)3I*": "C to 1 Al; I to 1 Al", "Al(CH3CH(CH2)CH3)2I*": "Al to 1 Al and 1 Cu; C to 1 Al; I to 1 Al", "CH3CH(CH2)CH3*": "C to 1 Al"}, "along_the_path": {"before": {"eV_against_the_top_on_the_structures_mesh": -0.47, "parting_Al1–C15_Å": 2.05, "bonded": "I to 1 Al"}, "top": {"eV_against_the_top_on_the_structures_mesh": 0.0, "parting_Al1–C15_Å": 4.25, "bonded": "C to 1 Al"}, "after": {"eV_against_the_top_on_the_structures_mesh": 0.0, "parting_Al1–C15_Å": 4.25, "bonded": "C to 1 Al"}}, "at_the_top": {"bonds_to_the_slab_Å": {"C15–Al(s)": [2.02]}, "own_bonds_Å": {"Al1–C2": 1.97, "C2–C5": 1.54, "C5–C7": 1.53, "C5–C11": 1.53, "C15–C18": 1.54, "C18–C20": 1.53, "C18–C24": 1.53, "Al1–C28": 1.96, "C28–C31": 1.54, "C31–C33": 1.53, "C31–C37": 1.53, "Al1–I41": 2.56}, "bader_charge_e": -0.79, "bader_charges_e": {"Al1": 2.14, "C2": -0.7, "C5": 0.08, "C7": 0.01, "C11": 0.01, "C15": -0.63, "C18": 0.08, "C20": 0.02, "C24": 0.02, "C28": -0.7, "C31": 0.09, "C33": 0.03, "C37": 0.02, "I41": -0.72}, "work_function_eV": {"clean": 4.1, "with_it": 3.56}, "largest_move_of_a_slab_atom_Å": 0.39, "wavenumbers_cm-1": "15 22 24 33 34 38 46 47 57 62 68 74 83 85 99 112 141 144 173 201 209 226 239 242 245 265 275 292 332 346 365 371 387 396 409 422 548 589 606 626 651 691 797 798 815 887 895 903 926 929 931 935 936 939 982 992 995 1017 1053 1060 1119 1143 1145 1148 1158 1163 1172 1184 1187 1293 1299 1300 1304 1305 1313 1337 1342 1350 1355 1363 1367 1382 1383 1386 1418 1425 1430 1432 1434 1440 1441 1443 1446 1451 1452 1456 2803 2808 2876 2882 2882 2892 2897 2909 2915 2916 2920 2926 2930 2934 2942 2958 2965 2974 2977 2985 2986 2990 2991 2996 2997 3002 3006", "structure_Å": "Al1 0.00 0.00 4.72; C2 -1.91 0.23 4.34; H3 -2.28 -0.69 3.84; H4 -2.42 0.27 5.33; C5 -2.32 1.46 3.52; H6 -1.90 1.34 2.50; C7 -3.84 1.56 3.37; H8 -4.13 2.43 2.75; H9 -4.32 1.68 4.36; H10 -4.25 0.65 2.90; C11 -1.74 2.75 4.11; H12 -2.03 3.63 3.51; H13 -2.10 2.91 5.14; H14 -0.64 2.73 4.13; C15 2.19 2.71 2.30; H16 2.36 1.74 2.79; H17 1.09 2.87 2.28; C18 2.88 3.83 3.10; H19 2.95 4.73 2.46; C20 4.30 3.44 3.50; H21 4.82 4.27 4.01; H22 4.91 3.16 2.62; H23 4.29 2.58 4.18; C24 2.06 4.24 4.34; H25 1.06 4.59 4.05; H26 2.56 5.05 4.89; H27 1.94 3.38 5.02; C28 0.85 0.34 6.46; H29 0.85 1.43 6.64; H30 0.10 -0.06 7.18; C31 2.24 -0.24 6.77; H32 2.27 -1.29 6.43; C33 2.52 -0.23 8.28; H34 1.76 -0.81 8.83; H35 2.50 0.80 8.67; H36 3.51 -0.66 8.50; C37 3.33 0.53 6.03; H38 4.33 0.09 6.22; H39 3.35 1.58 6.35; H40 3.17 0.51 4.94; I41 1.36 -1.24 2.94; Al(s) 2.76 2.62 0.36"}}, "notes": ["Whatever has over nine atoms other than H is in a wider cell than the rest. Each energy is taken against its own cell's clean slab."], "run_times": ["a search for a fragment's poses with the learned potential PET-MAD (179 atoms): 2,064 s on 16 vCPUs (AMD EPYC).", "a search for a step's saddles with the learned potential PET-MAD (179 atoms): 5,474 s on 16 vCPUs (AMD EPYC).", "rev-vdW-DF2 search for a saddle and its ends in our DFT code, with the learned potential PET-MAD choosing the steps (179 atoms): 4,596 s on 16 vCPUs (AMD EPYC).", "rev-vdW-DF2 relaxation of a slab in our DFT code (138 atoms): 83 s on 16 vCPUs (AMD EPYC).", "rev-vdW-DF2 single point on a slab in our DFT code, with a search for lower electronic states, 3 runs (138 to 179 atoms): 90 to 980 s each on 16 vCPUs (AMD EPYC).", "r²SCAN+rVV10 single point on a slab in our DFT code, with a search for lower electronic states, 2 runs (138 to 179 atoms): 339 to 360 s each on 16 vCPUs (AMD EPYC).", "optB88-vdW single point on a slab in our DFT code, with a search for lower electronic states, 2 runs (138 to 179 atoms): 152 to 252 s each on 16 vCPUs (AMD EPYC, Intel Xeon).", "RPBE single point on a slab in our DFT code, with a search for lower electronic states, 2 runs (138 to 179 atoms): 117 to 139 s each on 16 vCPUs (AMD EPYC, Intel Xeon).", "searches for saddles and their ends with a learned potential, and not DFT (179 atoms): 19 s on one shared H100.", "rev-vdW-DF2 force constants of an adsorbate by finite differences in our DFT code, 7 runs (179 atoms): 1,275 to 5,250 s each on 16 vCPUs (AMD EPYC, Intel Xeon)."]}